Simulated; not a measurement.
{"step": "SiCl3OC(CH3)(CHC(CH3)(O))* → SiCl2OC(CH3)(CHC(CH3)(O))* + Cl*", "face": "ScSi(010)", "about": "Part of a network of reactions for the thermal atomic layer deposition of ScSi on itself. The slab was cut from the crystal at rev-vdW-DF2's lattice (a = 3.975, b = 9.870, c = 3.658 Å), and is 7.6 Å thick, with its lowest 50% of atoms held and Sc and Si outermost. In rev-vdW-DF2 it had the lowest surface energy of 26 endings of 9 low-index faces that aren't polar, each in its smallest cell, at chemical potentials midway between those of the film's equilibria with its two neighbouring solids. In rev-vdW-DF2's tests of this slab with Cl, CO and an adatom, a finer k-mesh than the energies' moved an energy of adsorption by up to 0.01 eV (0.6%), a wider cell (where the site was the same) by 0.007 eV (0.3%), and more held layers by 0.02 eV (1.1%), where the percentages are of those energies' mean size. Its low work function can bring the program's warning of density in the vacuum, but 7.5 Å more vacuum moved the energies of HN(CH₃)₂, CH₃ and Br by at most 0.001 eV (0.1% of their binding).", "method": "Plane-wave PAW DFT in our DFT code. rev-vdW-DF2 made the structures and vibrations, from starts that learned potentials proposed, and r²SCAN+rVV10, optB88-vdW and RPBE are single points on those structures. optB88-vdW is close kin to rev-vdW-DF2, so their agreement shows little, and RPBE has no dispersion, so it binds large fragments too weakly. A star marks what is adsorbed. Each fragment is alone in its cell on a clean face, where a film that grows is crowded and rough. Energies are electronic, with no zero-point energy unless they say so. The slab is Sc44Si44, with its lowest 44 atoms held, in a cell of 1.60 nm² by 25 Å, with a dipole correction. Its k-mesh is 2×2 shifted for structures and 2×2 shifted for energies, which are extrapolated from a Gaussian smearing of 0.2 eV. Each energy had a search for lower electronic states. rev-vdW-DF2's also tested for a magnet, and the other methods have spin only where it found one. Wavenumbers are with the slab held still, so by the reduced mass the stretch of a bond to one of its atoms is too low, by up to about half where that atom is much the lighter. Reactants and products are each at their lowest found, and apart, from runs that aren't among those timed here. For a metal complex that any cycle doses, a whole silane, H2, O2, O3 and N2O, that is only among the forms in which it lands from the gas. Free molecules and solids were relaxed in rev-vdW-DF2 too, in cells and meshes of their own, and each method has one cutoff for them and the slab. Atoms count as bonded within 1.22 times the sum of their covalent radii plus 0.1 Å, and hollows of different stacking aren't told apart.", "search": "The learned potential PET-MAD began 18 scans and 40 guesses with the bonds half made, and refined the lowest, which it also tried at 24 other places. Another learned potential climbed from 32 copies of the lowest tops. DFT tried 4 of the lowest paths, and a lower one may exist. Moves between sites and conformers are taken to be faster than the step. One calculator jumped between all these structures, which is the likely cause of any warning on its trajectory's energy.", "known_errors": ["Against 15 barriers of small molecules on Ru, Rh, Ir and NiAl, derived from measurements (three are those of functionals that match molecular beams, one of them RPBE), the mean absolute error was 0.41 eV (46% of the mean size) in rev-vdW-DF2, 0.50 (55%) in r²SCAN+rVV10, 0.35 (39%) in optB88-vdW and 0.16 (18%) in RPBE. On average rev-vdW-DF2 put the 7 from the gas 0.56 eV (77%) too low, the 5 splittings on the surface 0.29 eV (31%) too low and the 3 recombinations 0.28 eV (22%) too high. In rev-vdW-DF2, 29 differences between them of over 0.2 eV (0.87 on average) were 58% off, and 86% had the right sign. So rev-vdW-DF2 missed our pass mark (0.2 eV and 25%, with differences under 50% off and 85% right in sign). RPBE met it. Trends between faces are barely tested. No measured case had a halogen, a precursor or a large ligand, or was on Mo or a silicide.", "A random 162 steps were searched again on PET-MAD alone, about three times as hard and from another seed. In rev-vdW-DF2 its top was over 0.1 eV lower (about 14% of a typical barrier) in 24, and that much higher in 11. Only 10 of the lower ones were converged saddles that lead to the products, and those were at most 0.5 eV lower.", "As a test of the program alone, VASP made r²SCAN+rVV10 single points on the same structures for 1099 steps of smaller fragments without spin. Its barriers differed from our DFT code's by a mean 0.004 eV (0.6% of their mean size), and by at most 0.03."], "outcome": "The top is a saddle that was converged on DFT's forces, with a negative curvature along its mode. DFT relaxations from its two sides gave the structures before and after it. Those could stop at 0.05 eV/Å, so either may be a shelf and no true minimum.", "top_above_the_reactants_eV": {"rev-vdW-DF2": 0.08, "r²SCAN+rVV10": 0.25, "optB88-vdW": 0.06, "RPBE": 0.12, "range": "0.19 eV, 149% of their mean size (0.19 eV without RPBE)"}, "top_above_the_free_molecule_eV": {"rev-vdW-DF2": -3.27, "r²SCAN+rVV10": -3.25, "optB88-vdW": -3.56, "RPBE": -1.43, "range": "2.13 eV, 74% of their mean size (0.31 eV without RPBE)", "signs": "agree"}, "reaction_energy_eV": {"rev-vdW-DF2": -2.4, "r²SCAN+rVV10": -2.34, "optB88-vdW": -2.45, "RPBE": -2.28, "range": "0.17 eV, 7% of their mean size (0.11 eV without RPBE)", "signs": "agree"}, "rates": {"about": "By transition-state theory, at kT/h over the highest in free energy of the top and the two sides, with no tunnelling, diffusion or count of equivalent paths. Where two fragments meet, a constant is per site, and is to be multiplied by both coverages. The adsorbate's atoms vibrate harmonically on a rigid slab, with imaginary modes and those under 50 cm⁻¹ raised to that, which understates the entropy of what is loosely bound.", "°C": [200, 300, 400], "forward": {"rev-vdW-DF2_zero_point_change_to_the_top_eV": -0.04, "rev-vdW-DF2_prefactor_over_the_top_at_300_°C_per_s": "9.5e+12", "log10_rate_constant_per_s": {"rev-vdW-DF2": [12.5, 12.6, 12.7], "r²SCAN+rVV10": [10.7, 11.1, 11.4], "optB88-vdW": [12.7, 12.8, 12.8], "RPBE": [12.1, 12.3, 12.4], "range": [2.0, 1.7, 1.4], "range_without_RPBE": [2.0, 1.7, 1.4]}}, "backward": {"rev-vdW-DF2_zero_point_change_to_the_top_eV": 0.01, "rev-vdW-DF2_prefactor_over_the_top_at_300_°C_per_s": "7.6e+12", "log10_rate_constant_per_s": {"rev-vdW-DF2": [-13.7, -9.0, -5.8], "r²SCAN+rVV10": [-14.8, -10.0, -6.6], "optB88-vdW": [-14.0, -9.3, -6.0], "RPBE": [-12.8, -8.3, -5.2], "range": [2.0, 1.7, 1.4], "range_without_RPBE": [1.1, 1.0, 0.8]}}, "from_the_gas": {"about": "Of an ideal gas that is trapped at every collision, and then either leaves or takes this step, on 15 sites a nm².", "collisions_per_site_and_s_at_10_Pa": [5300.0, 4800.0, 4400.0], "log10_chance_per_collision": {"rev-vdW-DF2": [0.0, 0.0, 0.0], "r²SCAN+rVV10": [0.0, 0.0, 0.0], "optB88-vdW": [0.0, 0.0, 0.0], "RPBE": [0.0, 0.0, 0.0], "range": [0.0, 0.0, 0.0], "range_without_RPBE": [0.0, 0.0, 0.0]}}}, "in_rev-vdW-DF2": {"apart": {"SiCl3OC(CH3)(CHC(CH3)(O))*": "O to 1 Sc; C to 1 Sc (×2); C to 2 Sc; Cl to 1 Sc (×2)", "SiCl2OC(CH3)(CHC(CH3)(O))*": "C to 1 Sc (×3); O to 1 Sc (×2); C to 2 Sc; H to 1 Sc; Si to 2 Sc; Cl to 1 Sc", "Cl*": "Cl to 2 Sc"}, "along_the_path": {"before": {"eV_against_the_top_on_the_structures_mesh": -0.06, "parting_Si15–Cl18_Å": 2.09, "bonded": "O to 1 Sc; C to 1 Sc (×2); C to 2 Sc; Cl to 1 Sc (×2)"}, "top": {"eV_against_the_top_on_the_structures_mesh": 0.0, "parting_Si15–Cl18_Å": 2.21, "bonded": "O to 1 Sc (×2); C to 1 Sc (×2); C to 2 Sc; Cl to 1 Sc (×2)"}, "after": {"eV_against_the_top_on_the_structures_mesh": -2.09, "parting_Si15–Cl18_Å": 3.53, "bonded": "O to 1 Sc (×2); C to 1 Sc (×2); C to 2 Sc; Si to 1 Sc; Cl to 1 Sc; Cl to 2 Sc"}}, "at_the_top": {"bonds_to_the_slab_Å": {"O6–Sc(s)": [2.04], "C7–Sc(s)": [2.45], "C9–Sc(s)": [2.41, 2.6], "C10–Sc(s)": [2.8], "O14–Sc(s)": [2.56], "Cl16–Sc(s)": [2.67], "Cl18–Sc(s)": [2.62]}, "own_bonds_Å": {"C1–C5": 1.51, "C5–O6": 1.32, "C5–C7": 1.4, "C7–C9": 1.48, "C9–C10": 1.52, "C9–O14": 1.5, "O14–Si15": 1.63, "Si15–Cl16": 2.21, "Si15–Cl17": 2.1, "Si15–Cl18": 2.21}, "bader_charge_e": -1.83, "bader_charges_e": {"C1": 0.02, "C5": 0.63, "O6": -1.22, "C7": -0.22, "C9": 0.04, "C10": -0.01, "O14": -1.37, "Si15": 2.53, "Cl16": -0.77, "Cl17": -0.72, "Cl18": -0.75}, "work_function_eV": {"clean": 2.94, "with_it": 3.43}, "d_band_centre_of_the_bonded_atoms_when_clean_eV": 1.38, "largest_move_of_a_slab_atom_Å": 0.34, "wavenumbers_cm-1": "133i 39 50 62 78 82 89 104 126 128 149 158 183 185 195 198 247 263 288 315 351 381 409 441 469 482 541 589 679 690 840 883 951 988 999 1005 1054 1157 1177 1326 1336 1350 1386 1409 1420 1464 1491 2764 2906 2925 2968 3008 3015 3045", "structure_Å": "C1 0.00 0.00 3.24; H2 -0.38 -0.80 2.58; H3 0.44 -0.49 4.13; H4 -0.84 0.63 3.57; C5 1.08 0.79 2.54; O6 2.08 0.06 2.08; C7 0.99 2.18 2.52; H8 0.09 2.59 3.01; C9 2.00 3.15 2.06; C10 3.39 2.90 2.63; H11 3.42 3.16 3.70; H12 4.20 3.51 2.15; H13 3.65 1.84 2.51; O14 1.72 4.58 2.42; Si15 0.64 5.44 3.29; Cl16 -1.46 5.10 2.67; Cl17 0.74 4.90 5.32; Cl18 1.11 7.51 2.68; Sc(s) 2.54 -0.76 0.27; Sc(s) 0.43 2.36 0.14; Sc(s) 3.05 4.33 0.25; Sc(s) -2.04 5.55 0.10; Sc(s) 0.90 7.69 0.08"}}, "notes": ["SiCl3OC(CH3)(CHC(CH3)(O))* is taken as it lands from the gas, with no full bond from its Si to the slab. A form with one may be much lower, and may be the one in which it lands on another face.", "Whatever has over nine atoms other than H is in a wider cell than the rest. Each energy is taken against its own cell's clean slab."], "doubts": ["Some of these results are doubtful; see the notes after them."], "notes_on_the_results": {"doubts": ["On PET-MAD the molecule broke as it landed in 13 of 112 tries, so it probably also has a faster way to split than this one."]}, "run_times": ["a search for a fragment's poses with the learned potential PET-MAD (106 atoms): 1,398 s on 16 vCPUs (AMD EPYC).", "a search for a step's saddles with the learned potential PET-MAD (106 atoms): 1,851 s on 16 vCPUs (Intel Xeon).", "rev-vdW-DF2 search for a saddle and its ends in our DFT code, with the learned potential PET-MAD choosing the steps, 2 runs (106 atoms): 1,377 to 1,401 s each on 16 vCPUs (AMD EPYC, Intel Xeon).", "rev-vdW-DF2 relaxation of a slab in our DFT code (88 atoms): 95 s on 16 vCPUs (Intel Xeon).", "rev-vdW-DF2 single point on a slab in our DFT code, with a search for lower electronic states, 3 runs (88 to 106 atoms): 84 to 279 s each on 16 vCPUs (AMD EPYC, Intel Xeon).", "r²SCAN+rVV10 single point on a slab in our DFT code, with a search for lower electronic states, 2 runs (88 to 106 atoms): 126 to 152 s each on 16 vCPUs (AMD EPYC).", "optB88-vdW single point on a slab in our DFT code, with a search for lower electronic states, 2 runs (88 to 106 atoms): 48 to 157 s each on 16 vCPUs (Intel Xeon).", "RPBE single point on a slab in our DFT code, with a search for lower electronic states, 2 runs (88 to 106 atoms): 42 to 87 s each on 16 vCPUs (AMD EPYC, Intel Xeon).", "searches for saddles and their ends with a learned potential, and not DFT (106 atoms): 18 s on one shared H100.", "rev-vdW-DF2 force constants of an adsorbate by finite differences in our DFT code, 3 runs (106 atoms): 732 to 1,011 s each on 16 vCPUs (AMD EPYC, Intel Xeon)."]}